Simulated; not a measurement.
{"formula": "Pd3Si", "space_group": "Pnma", "property": "pair of antisites", "of": {"defect": "Pd and Si on each other's sites", "charge": 0}, "method": {"name": "r²SCAN supercell, relaxed in a fixed cell", "program": "dft", "known_error": "It wasn't checked against measurement; in seven tests a larger cell changed it by up to 0.34 eV, and may change it by more where the two atoms aren't neighbours or leave their sites."}, "notes": ["Two nearby atoms of unlike elements, from among Pd and Si, were exchanged in a supercell of 64 atoms that repeats every 10.6 Å, and all atoms were relaxed in the fixed cell.", "An element's sites are numbered in the order in which the structure lists them."], "caution": "The crystal's structure or ground state is in some doubt; see the notes after the results.", "structure": {"cell": {"a": 5.829, "b": 7.549, "c": 5.276}, "sites": [["Pd", "4c", 0.0055, 0.25, 0.0973], ["Pd", "8d", 0.1777, 0.0525, 0.6759], ["Si", "4c", 0.393, 0.25, 0.9692]], "relaxed_in": "r²SCAN", "starting_structure": "a calculated one from the Materials Project"}, "values": {"energy_to_exchange_two_nearby_atoms_eV": 2.7}, "ground_state": {"method": "r²SCAN", "program": "dft", "energy_above_hull_meV_per_atom": 0, "magnetic_order": "none"}, "notes_on_the_results": {"notes": ["The cheapest pair is Pd2–Si (2.36 Å), whose exchange takes 2.70 eV.", "The mean distance to the atoms that were nearest to each site goes from 2.47 to 2.53 Å with Si on Pd2's site (2 Si and 1 Pd, which end at 2.24 to 2.73 Å) and from 2.44 to 2.70 Å with Pd on Si's site (7 Pd and 1 Si, which end at 2.24 to 3.05 Å). The distances that shorten by 0.4 Å or more, to under 3.6 Å, are 1 Pd–Si from 2.97 to 2.36 Å, 1 Pd–Si from 3.02 to 2.52 Å, 1 Pd–Pd from 3.63 to 2.99 Å, 1 Pd–Pd from 3.87 to 3.32 Å, 1 Pd–Si from 3.72 to 3.29 Å, 1 Pd–Si from 3.87 to 3.47 Å and 1 more, which may include new bonds. Besides, 1 Si and 1 Pd move by 0.6 to 0.7 Å.", "A learned potential (PET-OMat) gave DFT its first guesses, and found no other low minimum by pushing the atoms around this pair, leaving aside any in which it goes back. Also relaxed: Pd1–Si (2.38 Å), 0.13 eV higher; Pd1–Si (2.36 Å), 0.19 eV higher; Pd2–Si (2.49 Å), 0.85 eV higher. A further pair was relaxed only with that potential, which puts Pd2–Si (2.56 Å) higher, though it can misrank them.", "The remaining notes are on the crystal's structure and ground state.", "Learned potentials relaxed some other structures of this formula and put them higher, and DFT didn't calculate them, so one may still be lower."]}, "run_times": {"this_property": ["The learned potential PET-OMat, relaxations of a supercell with an antisite pair (64 atoms, 5 defect positions): 47 s on 16 vCPUs (AMD EPYC).", "r²SCAN relaxation in a fixed cell, 5 runs (64 atoms, 3×3×3 k-mesh): from 88 s (5 steps) to 2.4 min (6 steps) on 16 vCPUs, summing to 9.6 min.", "r²SCAN single point, 11 runs: from 17 s (16 atoms, 576 k-points) to 5.8 min (64 atoms, 144 k-points) on 16 vCPUs, summing to 28 min.", "r²SCAN single point (16 atoms, 108 k-points): 16 s on 4 vCPUs (AMD EPYC).", "Together these used 10 vCPU-hours.", "Its runs, timed or not, include those on the perfect crystal."]}}